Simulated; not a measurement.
{"formula": "Tl3HfF7", "space_group": "R3m", "property": "elastic stiffness", "method": {"name": "r²SCAN, from the stresses under strains of about 1% with the atoms relaxed, at 0 K", "program": "dft", "known_error": "In our tests of r²SCAN on semiconductors and insulators without moments, the bulk modulus was typically 6% from the measured one (167 crystals), and the shear modulus 4%, mostly too high (57)."}, "notes": ["The constants are the independent ones, in Voigt's notation, with x along a and y in the plane of a and b.", "The first three moduli are a polycrystal's, as Hill's means of Reuss's and Voigt's bounds, and they give the sound speeds and the Debye temperature. The hydrostatic bulk modulus is a single crystal's, in the limit of zero pressure. The minimum conductivity is Cahill's estimate of what vibrations alone would carry in the same solid fully disordered, at high temperature, and isn't the crystal's.", "An elastically stable crystal can still have unstable vibrations.", "The values leave out spin–orbit coupling.", "The remaining notes are on the crystal's structure and ground state.", "The gap of a halide in r²SCAN is typically 25 to 35% too narrow, by our tests.", "With spin–orbit coupling a gap in r²SCAN is usually too narrow, so it needn't be nearer the real one than the gap without."], "caution": "Some of these results are doubtful; see the notes after them.", "structure": {"cell": {"a": 8.084, "c": 10.962}, "sites": [["Tl", "9b", 0.1565, 0.8435, 0], ["Hf", "3a", 0, 0, 0.6276], ["F", "3a", 0, 0, 0.4335], ["F", "9b", 0.113, 0.887, 0.7451], ["F", "9b", 0.1909, 0.8091, 0.2421]], "relaxed_in": "r²SCAN", "starting_structure": "a calculated one from the Alexandria database"}, "values": {"bulk_modulus_GPa": 32.0, "shear_modulus_GPa": 9.6, "young_modulus_GPa": 26.2, "poisson_ratio": 0.36, "elastically_stable": true, "elastic_constants_GPa": {"C11": 52.4, "C12": 24.0, "C13": 18.8, "C33": 60.4, "C44": 4.9, "C14": 2.7}, "density_g_per_cm3": 7.42, "hydrostatic_bulk_modulus_GPa": 32.0, "bulk_modulus_bounds_GPa": [32.0, 32.0], "shear_modulus_bounds_GPa": [7.5, 11.7], "universal_anisotropy_index": 2.8, "bulk_over_shear_modulus": 3.33, "young_moduli_along_x_y_z_GPa": [36.5, 36.5, 51.1], "linear_compressibilities_along_x_y_z_per_TPa": [10.6, 10.6, 9.93], "longitudinal_sound_speed_km_per_s": 2.46, "transverse_sound_speed_km_per_s": 1.14, "mean_sound_speed_km_per_s": 1.28, "debye_temperature_K": 143, "minimum_lattice_thermal_conductivity_W_per_m_K": 0.37}, "ground_state": {"method": "r²SCAN", "program": "dft", "energy_above_hull_meV_per_atom": 2, "magnetic_order": "none"}, "notes_on_the_results": {"notes": ["The crystal is so anisotropic that its polycrystal's shear modulus, and what follows from that, is only a rough guide."]}, "run_times": {"this_property": ["r²SCAN relaxation in a fixed cell for the elastic constants, 4 runs (11 atoms, 108 k-points, 5 steps): 14 to 39 s each on 16 vCPUs (Intel Xeon), summing to 1.7 min.", "r²SCAN relaxation in a fixed cell for the elastic constants (11 atoms, 108 k-points, 1 step): 12 s on 4 vCPUs (Intel Xeon).", "Together these used 27 vCPU-minutes."]}}